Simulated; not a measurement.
{"formula": "Sr4SbAsI2", "space_group": "P2/m", "property": "relaxed structure and formation energy", "method": {"name": "r²SCAN+rVV10", "program": "dft"}, "notes": ["A learned potential took the relaxation's first steps, and DFT finished it. No distortion of lower symmetry was looked for, except any that an order of spins or orbitals brings, so the crystal may be unstable against one.", "The values with spin–orbit coupling rest on a further run, with no atom moved. All the others leave it out.", "The hull is built from a list of measured and predicted phases of these elements, in the same method. Most of those were relaxed by a learned potential and then loosely by DFT, which in a few left the potential's cell as it was.", "A label such as Sr1 counts that element's sites, in the structure's order.", "Our list of phases has no other structure of this formula, so none was compared.", "The gap in r²SCAN+rVV10 is typically 20 to 30% too narrow, by our tests."], "values": {"formation_energy_eV_per_atom": -1.633, "energy_above_hull_meV_per_atom": 13, "cohesive_energy_eV_per_atom": 3.7, "band_gap_eV": 1.37, "gap_is_direct": true, "least_direct_gap_eV": 1.37, "density_g_per_cm3": 4.45, "volume_Å3_per_atom": 37.38, "magnetic_order": "none", "formation_energy_with_spin_orbit_eV_per_atom": -1.626, "band_gap_with_spin_orbit_eV": 1.29, "least_direct_gap_with_spin_orbit_eV": 1.29, "dimensions_of_bonding": 3, "is_polar": false, "nearest_neighbours_Å": {"Sr–As": 3.09, "Sr–Sb": 3.2, "Sr–I": 3.51}, "neighbours": {"Sr1": "2 As at 3.12 Å, 1 Sb at 3.22 Å and 3 I (1 at 3.51 and 2 at 3.59 Å)", "Sr2": "1 As at 3.09 Å, 2 Sb at 3.20 Å and 3 I (2 at 3.51 and 1 at 3.61 Å) [SrAsI₃, all to one side, with angles of 83, 84, 92 and 173°]", "Sb": "6 Sr (4 at 3.20 and 2 at 3.22 Å) [octahedron, angles 82 to 98°]", "As": "6 Sr (2 at 3.09 and 4 at 3.12 Å)", "I1": "6 Sr (4 at 3.59 and 2 at 3.61 Å)", "I2": "6 Sr at 3.51 Å"}, "lowest_mixture_of_other_formulas": [{"formula": "Sr2AsI", "space_group": "R-3m", "share_of_atoms": 0.5, "formation_energy_eV_per_atom": -1.707, "structure_is_by_analogy": true}, {"formula": "Sr2SbI", "space_group": "C2/c", "share_of_atoms": 0.5, "formation_energy_eV_per_atom": -1.586, "structure_is_from": "OQMD"}], "energy_above_that_mixture_meV_per_atom": 13}, "structure": {"cell": {"a": 8.167, "b": 4.705, "c": 8.244, "beta": 109.28}, "sites": [["Sr", "2m", 0.2744, 0, 0.796], ["Sr", "2n", 0.2466, 0.5, 0.208], ["Sb", "1a", 0, 0, 0], ["As", "1e", 0.5, 0.5, 0], ["I", "1f", 0, 0.5, 0.5], ["I", "1g", 0.5, 0, 0.5]], "relaxed_in": "r²SCAN+rVV10", "before_relaxation": {"source": "a calculated one from the Alexandria database", "space_group": "P2/m", "cell": {"a": 8.252, "b": 4.74, "c": 8.382, "beta": 109.1}, "sites": [["Sr", "2m", 0.2753, 0, 0.7985], ["Sr", "2n", 0.2463, 0.5, 0.2056], ["Sb", "1a", 0, 0, 0], ["As", "1e", 0.5, 0.5, 0], ["I", "1f", 0, 0.5, 0.5], ["I", "1g", 0.5, 0, 0.5]]}}, "notes_on_the_results": {"notes": ["Through its 2 As and 3 I, Sr1 shares edges with 8 Sr, and corners with 9 Sr (Sr–As/I–Sr 85 to 180°). Through its 1 As and 3 I, Sr2 shares edges with 5 Sr, and corners with 10 Sr (Sr–As/I–Sr 84 to 180°). That count leaves out Sb.", "The formation energy is relative to fcc Sr (ferromagnetic in r²SCAN+rVV10, unlike the real metal; the moments lower that metal by about 8 meV per Sr atom), rhombohedral Sb, grey As and solid I₂.", "No moments survive from a start with parallel spins.", "The band gap is direct, at Γ."], "on_the_method": {"known_error": "On compounds with a large volume per atom in our tests, it missed measured formation enthalpies by 0.06 eV per atom and volumes by 1.7% on average. Its competing phases and elements may have used any of our builds. Put on one zero, their energies agreed within 0.13 meV per atom in nine of ten, but about one magnetic run in fifty ended in another state."}}, "run_times": {"relaxation_and_ground_state": ["The learned potential PET-MAD, first guess at the structure, which DFT may not use (8 atoms): 12 s on 4 vCPUs (AMD EPYC).", "r²SCAN+rVV10 single point, 2 runs (8 atoms): 9 s (24 k-points) and 20 s (32 k-points, spin-polarised) on 4 vCPUs (Intel Xeon).", "r²SCAN+rVV10 relaxation (8 atoms, 32 k-points, 5 steps): 22 s on 4 vCPUs (Intel Xeon).", "r²SCAN+rVV10 relaxation (8 atoms, 120 k-points, 4 steps): 7 s on 16 vCPUs (AMD EPYC).", "r²SCAN+rVV10 single point with band energies (8 atoms, 32 k-points, bands at 88 k-points): 11 s on 16 vCPUs (Intel Xeon).", "r²SCAN+rVV10 single point with band energies (8 atoms, 32 k-points, bands at 19 k-points): 14 s on 4 vCPUs (Intel Xeon).", "r²SCAN+rVV10+SOC single point with band energies (8 atoms, 24 k-points, bands at 12 k-points): 5 s on 16 vCPUs (AMD EPYC).", "Together these used 11 vCPU-minutes."]}}